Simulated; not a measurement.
{"material": "amorphous Ni₅₀Zr₅₀", "nominal_atomic_percent": {"Ni": 50.0, "Zr": 50.0}, "how_its_cells_were_made": "The learned potential PET-MAD-S 1.6 cooled 6 melts of about 100 atoms (starting temperature 1800 to 2100 K) at 14 to 16 K/ps, with its pressure corrected to DFT's, to 45% of their starting temperature, and then to 300 K in a few ps. VASP, in r²SCAN at one k-point, without spin, then relaxed each glass's atoms and volume at 0 K. So fast a quench leaves more disorder than a real glass has, and the composition may really crystallise or unmix.", "cell": "Number 6 of 6. One cell's values scatter about the glass's.", "atoms_in_the_cell": {"Ni": 50, "Zr": 50}, "structure": {"method": "A learned potential's quench, relaxed in r²SCAN by VASP.", "cubic_cell_side_angstrom": 11.815, "positions_angstrom": {"Ni": [[4.18, 10.77, 8.22], [4.7, 3.05, 1.87], [0.73, 8.3, 9.52], [4.62, 5.58, 10.4], [4.79, 2.95, 6.9], [6.15, 4.22, 4.88], [2.72, 6.84, 9.87], [11.05, 7.19, 11.34], [10.92, 10.14, 5.09], [2.37, 0.51, 9.6], [4.62, 0.37, 3.27], [2.62, 0.15, 4.6], [8.07, 4.61, 0.16], [10.73, 0.4, 3.86], [8.22, 10.98, 0.7], [4.8, 9.02, 6.36], [1.7, 11.36, 0.15], [10.71, 0.14, 1.32], [8.7, 8.81, 11.29], [0.36, 11.67, 6.14], [6.94, 9.55, 5.32], [4.29, 0.0, 11.0], [11.12, 6.36, 8.43], [10.85, 3.69, 9.28], [1.26, 2.74, 8.95], [9.88, 10.66, 7.43], [8.82, 6.66, 7.64], [1.17, 3.58, 0.44], [11.56, 8.21, 1.91], [7.4, 7.86, 9.18], [3.03, 7.62, 5.31], [2.37, 3.8, 6.51], [4.21, 7.9, 11.59], [7.07, 0.74, 10.62], [10.5, 4.03, 0.02], [6.67, 7.35, 6.79], [5.26, 7.1, 1.85], [6.96, 8.73, 1.24], [10.79, 6.37, 6.05], [8.6, 0.46, 2.75], [7.89, 7.9, 3.47], [3.78, 9.83, 4.01], [9.35, 4.34, 2.31], [10.02, 6.69, 3.6], [11.05, 4.64, 4.19], [4.24, 5.29, 3.46], [11.65, 8.82, 7.06], [2.25, 3.68, 2.6], [7.96, 0.54, 8.01], [9.15, 4.27, 7.54]], "Zr": [[3.12, 2.39, 11.13], [2.88, 9.81, 10.12], [9.3, 11.51, 10.1], [2.52, 1.26, 7.21], [5.82, 0.79, 0.99], [9.15, 8.46, 5.8], [7.3, 2.56, 6.65], [3.48, 5.25, 0.87], [10.62, 1.45, 7.55], [2.57, 1.22, 1.97], [5.92, 3.48, 11.21], [0.35, 10.9, 8.75], [6.81, 1.93, 3.65], [0.91, 10.63, 2.9], [1.64, 6.88, 7.43], [0.23, 7.94, 4.51], [6.65, 5.18, 8.36], [9.55, 2.77, 4.59], [11.27, 9.94, 11.73], [3.89, 10.02, 1.35], [6.52, 6.79, 11.32], [4.38, 5.58, 6.2], [9.32, 5.73, 10.13], [11.7, 1.65, 10.87], [1.67, 7.91, 0.19], [1.68, 5.15, 4.54], [9.96, 8.62, 9.09], [8.54, 2.74, 9.62], [6.89, 10.06, 7.87], [5.64, 7.52, 4.34], [6.53, 10.42, 3.05], [2.75, 7.53, 2.84], [6.26, 9.97, 10.9], [5.33, 1.25, 8.84], [3.45, 4.21, 8.75], [11.47, 2.52, 2.14], [6.66, 4.91, 2.39], [4.75, 7.77, 8.63], [0.79, 1.98, 4.78], [0.09, 5.63, 1.77], [11.69, 4.18, 6.93], [8.55, 11.65, 5.41], [8.26, 5.53, 5.26], [2.36, 9.93, 6.34], [3.9, 2.73, 4.54], [8.75, 2.01, 0.76], [9.6, 9.76, 2.76], [0.79, 5.2, 10.3], [5.12, 11.67, 5.81], [9.06, 6.97, 1.28]]}}, "density": {"method": "The volume that VASP's r²SCAN gave after the learned potential's quench.", "known_error": "Against 31 measured amorphous metals it was 3% high on average, and its root-mean-square error in a change was 9%.", "g_per_cm3": 7.55}, "resistivity": {"method": "Calculated by the Kubo–Greenwood formula, in r²SCAN without spin, by our plane-wave PAW DFT code, at 500 eV on a shifted 3×3×3 mesh. The formula's delta function is broadened to a half-width of 0.1 eV at 1/e of its height. The conductivity is averaged over the axes. The structure is VASP's relaxed one, with no thermal motion, so the temperature enters only by the Fermi function. Spin–orbit coupling, localisation beyond the cell, and a real sample's impurities, voids and surfaces are left out.", "known_error": "It narrowly missed our bar on 93 measured amorphous metals with under 40% of Mn, Fe and Co. It was about 10% low on average, and the root-mean-square error of the logarithm was 26% (32% among films), against 53% for one constant. By a split made afterwards, the 71 that are based on transition metals give 21% against 28%, with 83% of clearly different pairs in the right order, where our bar is 85%. All ten that measure over 300 µΩ cm came out at 0.4 to 0.7 of that. Only one of the 93 held nitrogen, and none was a boride or phosphide of an early transition metal.", "at_300_k_microohm_cm": 177.0, "at_other_broadenings_microohm_cm": {"0.05 eV": 186.0, "0.2 eV": 171.0, "0.4 eV": 167.0}, "notes_on_the_results": {"cautions": ["Among the checked alloys that were calculated at 100 to 200 µΩ cm, one constant did as well as this method (22%), so a small difference from another such alloy may not be real."]}}, "density_of_states": {"method": "Our sums over the same levels, in r²SCAN without spin, by our plane-wave PAW DFT code, each broadened by exp(−x²/s²) with s = 0.15 eV, and counting both spins.", "known_error": "It wasn't checked against measurements. A measured Sommerfeld coefficient is larger than the bare one, by the electrons' coupling to vibrations and spins.", "at_the_fermi_level_per_ev_and_atom": 0.84}, "run_times": ["r²SCAN ground state and Kubo–Greenwood sums in our DFT code (100 atoms): 327 s on 16 vCPUs (AMD EPYC)."]}